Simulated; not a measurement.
{"formula": "Ca3Pd2As4", "space_group": "C2/m", "property": "orbital make-up of the electronic states", "method": {"name": "r²SCAN, with Löwdin's projections of the states", "program": "our DFT code", "known_error": "In our tests on 61 crystals, our DFT code and VASP agreed within 0.05 eV on a centre and 1 point on a share nine times in ten, but another choice of orbitals often changes a share by 10 to 60% of itself, and typically moves a centre by 0.1 eV, or by 0.3 for an early metal's d and 0.7 for a metal's p."}, "notes": ["Our DFT code projects the states on free atoms' orbitals, made orthogonal by Löwdin's method, and our own script averages over energy, so counts and shares are approximate.", "A shell's centre is the mean energy of the middle 80% of its filled states, over all its element's atoms, and its marks are the means around their 10% and 90% points. Its count includes its share of the bonds, so a formally empty shell has one too.", "Energies are from the Fermi level, and states are counted down to −12 eV, or −17 for As 4s and As 4p. A shell may have gaps between its marks, so its centre is a mean and needn't be a level. Weight in a distant band can pull a mark far out, and the centre too.", "Densities of states are of both spins, and are converged to about 5%, except beside narrow peaks and in dips. Those at the Fermi level are averaged over about 0.1 eV, so beside a steep edge they take in its tail.", "The rest of the states lies in shells that aren't named, such as most elements' outer s, or in no orbital, as between the atoms. Most metals' empty p shells aren't projected on, so their neighbours' counts and shares take in part of that weight.", "The empty d shell of Ca is projected on for the shares, and not for the counts.", "The d shell of Ca is wide enough to take in part of the neighbours' states, so its weight at the Fermi level can be too high."], "caution": "The crystal's structure or ground state is in some doubt; see the notes after the results.", "values": {"filled_shells": {"Pd 4d": {"electrons_per_atom": 9.4, "centre_eV": -3.24, "lower_mark_eV": -4.8, "upper_mark_eV": -1.4}, "As 4s": {"electrons_per_atom": 1.7, "centre_eV": -11.36, "lower_mark_eV": -13.0, "upper_mark_eV": -6.1}, "As 4p": {"electrons_per_atom": 4.0, "centre_eV": -3.48, "lower_mark_eV": -5.9, "upper_mark_eV": -0.9}}, "states_at_the_fermi_level_per_eV_per_atom": 0.25, "mean_states_per_eV_per_atom_in_ranges_from_the_fermi_level": {"−1.5 to 0 eV": 0.46, "−0.3 to 0 eV": 0.26, "0 to 0.3 eV": 0.27, "0 to 1.5 eV": 0.3}, "shares_at_the_fermi_level_percent": {"As 4p": 47, "Pd 4d": 23, "Ca 3d": 18, "As 4s": 4, "the rest": 8}, "states_at_the_fermi_level_per_eV_per_atom_of_its_element": {"Ca 3d": 0.14, "Pd 4d": 0.26, "As 4s": 0.023, "As 4p": 0.27}}, "structure": {"cell": {"a": 10.799, "b": 4.395, "c": 8.171, "beta": 105.41}, "sites": [["Ca", "2a", 0, 0, 0], ["Ca", "4i", 0.3774, 0, 0.3046], ["Pd", "4i", 0.3074, 0, 0.6331], ["As", "4i", 0.078, 0, 0.4026], ["As", "4i", 0.2879, 0, 0.9372]], "relaxed_in": "r²SCAN", "starting_structure": "a calculated one from the Alexandria database"}, "ground_state": {"method": "r²SCAN", "program": "our DFT code", "energy_above_hull_meV_per_atom": 75, "magnetic_order": "none"}, "notes_on_the_results": {"notes": ["Within 1.5 eV of the Fermi level the density of states, per eV and atom and averaged over about 0.1 eV, is highest (0.75) at the lower end of that range. Within 1.5 eV of the Fermi level it is lowest (0.24) at −0.05 eV.", "The remaining notes are on the crystal's structure and ground state.", "Started from a learned potential's guess instead, DFT relaxes the crystal into another form, with space group C2/m and 21.61 Å³ per atom, which is 43 meV per atom lower.", "Another structure of this formula, one from Alexandria in space group C2/m too but with its atoms arranged differently, lies 43 meV per atom below the crystal."]}, "run_times": {"this_property": ["Our DFT code, r²SCAN single point with density of states, 2 runs (9 atoms, 405 k-points, 2,304-point k-mesh for the density of states): 61 to 85 s each on 16 vCPUs (Intel Xeon).", "Of these, the runs added for the analysis of the shells (methods run: r²SCAN) used 23 vCPU-minutes.", "Of these, the runs added for the analysis of the Fermi level (methods run: r²SCAN) used 16 vCPU-minutes.", "A calculation may also rest on runs that weren't added for it."]}}